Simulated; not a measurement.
{"formula": "CoMnTe", "space_group": "Cmcm", "property": "one free layer's structure and bands, and the energy to peel it off the crystal", "method": {"name": "r²SCAN+rVV10", "program": "dft", "known_error": "Layers with moments or a Hubbard U are all but untested against measurement, and in our tests of r²SCAN+rVV10 on others its exfoliation energies lay within the wide scatter of measurements for three crystals and 35% under the one measurement for a fourth, and of gapless layers only graphene has been compared, whose work function it put 0.3 eV too low."}, "notes": ["The layer is polar, so its work functions are for its lower face and then its upper one, by the heights in its structure.", "The layer's values leave out spin–orbit coupling.", "The free layer keeps the order of spins that it has within the crystal, though the crystal as a whole is antiferromagnetic, and no other was tried.", "r²SCAN can give a metal moments that the real one lacks, so the layer's may be false, and so may the bands that it has with them.", "The shortest contact between the crystal's layers is Te–Te.", "The layer was relaxed with about 14 Å of vacuum between its images, keeping its symmetry, and wasn't tested for distortions or unstable vibrations. Its cell is converged to about 0.3% by its stress, with any steps made between relaxations in fixed cells.", "The space group and the ground state are the bulk crystal's, as are the sizes of the errors in the later notes, though their warnings about the method hold for the layer too.", "The remaining notes are on the crystal's structure and ground state.", "r²SCAN+rVV10 can give a metal moments that are too large, or that the real one lacks, and can choose the wrong order.", "r²SCAN's large moments on Mn made several metals' volumes over 5% too large in our tests."], "caution": "The crystal's structure or ground state is in some doubt; see the notes after the results.", "structure": {"free_layer": {"layer_group_in_its_standard_setting": "pmma", "cell": {"a": 3.474, "b": 3.752, "gamma": 90.0}, "columns": ["element", "x", "y", "height_Å", "moment_within_its_sphere_μB"], "atoms": [["Co", 0.0, 0.75, -0.858, -0.92], ["Co", 0.0, 0.25, 0.858, 1.03], ["Mn", 0.5, 0.25, -0.968, -3.47], ["Mn", 0.5, 0.75, 0.968, 3.46], ["Te", 0.5, 0.75, -2.822, 0.1], ["Te", 0.5, 0.25, 2.822, -0.11]], "relaxed_in": "r²SCAN+rVV10"}, "bulk_crystal": {"cell": {"a": 3.492, "b": 17.252, "c": 3.789}, "sites": [["Co", "4c", 0, 0.048, 0.25], ["Mn", "4c", 0, 0.4442, 0.25], ["Te", "4c", 0, 0.6616, 0.25]], "relaxed_in": "r²SCAN+rVV10", "starting_structure": "a calculated one from the Alexandria database"}}, "values": {"exfoliation_energy_meV_per_Å2": 23.9, "exfoliation_energy_meV_per_atom": 53, "layer_band_gap_eV": 0.0, "layer_states_at_fermi_level_per_eV_per_atom": 0.47, "layer_work_function_eV": [4.51, 4.52], "layer_step_in_vacuum_level_eV": 0.01, "layer_magnetic_order": "ferrimagnetic", "layer_net_moment_μB_per_formula_unit": 0.04, "layer_thickness_between_outermost_nuclei_Å": 5.64, "layer_strain_when_freed_percent": {"least": -1.0, "greatest": -0.5}, "layer_spacing_in_the_crystal_Å": 8.63, "shortest_contact_between_layers_Å": 3.99}, "ground_state": {"method": "r²SCAN+rVV10", "program": "dft", "energy_above_hull_meV_per_atom": 305, "magnetic_order": "antiferromagnetic", "kind_of_order_is_decided_in_this_method": false}, "notes_on_the_results": {"notes": ["The remaining notes are on the crystal's structure and ground state.", "Started from a learned potential's guess instead, DFT relaxes the crystal into another form, with space group Cmcm and 19.49 Å³ per atom, which is 38 meV per atom lower.", "Another structure of this formula, one from the Materials Project in space group F-43m, lies 90 meV per atom below the crystal."]}, "run_times": {"this_property": ["r²SCAN+rVV10 single point, 5 runs (spin-polarised): from 12 s (6 atoms, 240 k-points, cell with vacuum) to 3.1 min (12 atoms, 960 k-points) on 16 vCPUs, summing to 6.1 min.", "r²SCAN+rVV10 relaxation in a fixed cell, 4 runs (6 atoms, 240 k-points, spin-polarised, cell with vacuum): from 15 s to 39 s (both of those: 4 steps) on 16 vCPUs, summing to 2.0 min.", "r²SCAN+rVV10 single point with band energies (6 atoms, 240 k-points, bands at 200 k-points, spin-polarised, cell with vacuum): 34 s on 16 vCPUs (Intel Xeon).", "Together these used 2.3 vCPU-hours."]}}